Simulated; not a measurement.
{"property": "hyperfine couplings of a paramagnetic defect, as ESR and ENDOR would see them", "host": "crystalline InGaZnO₄, with Ga and Zn ordered in rows", "formula": "InGaZnO4", "defect": "Zn on a site of In", "symbol": "Zn_In", "charge": 0, "spin_S": "1/2", "lies_on": "site 1 of In's 2 kinds (6 O at a mean 2.19 Å in the crystal)", "method": "Every coupling is calculated by DFT, and not measured, in the plane-wave PAW program VASP 6.6.1 (a patched build), with the tensors as in Szász, Hornos, Marsman and Gali (Phys. Rev. B 88, 075202). Each is under its method's name: the screened hybrid HSE06; DD-PBE0, an unscreened hybrid with a share of 1/ε∞ = 0.247 of exact exchange (with ε∞ from r²SCAN in our DFT code); the meta-GGA r²SCAN; or the GGA PBEsol. With less exact exchange a trapped carrier tends to spread further. The cell has 168 sites, on r²SCAN's lattice from our DFT code, with the Γ point alone, a cutoff of 405 eV and the PAW files Ga_d_GW, In_d, O and Zn_GW. The starting structure and the spin came from an earlier search over sites, shapes and spins, in r²SCAN and HSE06 in our DFT code. HSE06 relaxed it at that spin, aiming at forces under 0.05 eV/Å. Each method was then made self-consistent at that one structure and spin, from HSE06's orbitals. The contact term includes VASP's perturbative term for the core's polarisation at O, which VASP finds with a GGA's potential in every method. It leaves out the frozen core's polarisation at Ga, In and Zn. The calculation is scalar-relativistic, with no spin–orbit coupling, and so has no g shift and no orbital term. It has no vibrations either. Nuclear spins, moments and abundances are from EasySpin's table, after Stone (IAEA INDC(NDS)-0658 and 0650). For Zn the quadrupole moment is from Stone's later table (INDC(NDS)-0833).", "lab_check": "For nuclei other than transition-metal guests' own, the method passed its check against 73 measured couplings of 45 centres: HSE06's median error in a coupling's size was 7%, with 65 within 30%. DD-PBE0's was 7%, r²SCAN's 10% and PBEsol's 19%. HSE06's median error in 16 measured quadrupole couplings' sizes was 8%, and 58 of 71 centres had the point group of their source's model. Signs weren't checked, and many of the measured values were read from abstracts or from others' tables. Another 8 measured centres have no finished calculation.", "known_error": "In tests in HSE06 on a few centres, the largest coupling of the atom with the most spin changed by up to 7% in a cell twice as large (5 centres, in SiC, AlN, Si₃N₄ and HfO₂), by up to 3% with a higher cutoff and finer grids (9 centres), and by under 1% when relaxed further (10). In the first two of those tests, weaker couplings changed by up to 11% and 6%. All of those were at the Γ point. For five more centres in smaller cells of InGaZnO₄, In₂O₃ and ZnO, three of them at a mean-value point, the higher cutoff and finer grids changed none by over 4%. In narrower gaps the spin reaches further, and the errors are larger: for Se⁺ in Si, in PBEsol, 512 sites on a mesh changed the nearest Si's coupling by about 20%, and a weaker one by over a factor of two. Each PAW file was tested on a few small radicals or free ions, against all-electron X2C in PySCF in the same functional, with the coupling's operator by our own code. Each isotope below has VASP's error in a for the worst test with s-like spin, and for the worst with pure p or d spin, whose a comes from polarisation alone, where there was such a test. Those errors are percentages of the all-electron HSE06 value, and a positive one lies on the side away from zero. With p or d spin, much of r²SCAN's and PBEsol's difference from HSE06 in a is this error in the core's treatment, so b and the atoms' spins compare the functionals more fairly. The field gradients weren't tested in that way. Quadrupole couplings of B, Zn, Ga, Ge and In may be somewhat off. Searching 47 defects again, with three times the random moves, found a state that was over 0.1 eV lower at 5 of their 154 stable charges (3%), all in oxides.", "definitions": "Couplings are for H = S·A·I, with the state's whole spin S, and include the sign of the isotope's magnetic moment. The isotropic part a is the contact term. The axial part b is half of the dipolar principal value of largest size, so an axial tensor has a + 2b along its axis and a − b across it. At g = 2, 28.0 MHz splits a line by 1 mT. Vzz is the electric field gradient's principal value of largest size, and η is |Vxx − Vyy|/|Vzz|. In the methods other than HSE06, b and Vzz are from the principal values whose axes lie nearest to HSE06's. An atom's spin is the net spin, in electrons, of all the space that is nearer to it than to any other atom, so a vacancy's is shared among its neighbours. The parts by angular momentum are those within its PAW sphere, which misses much of a diffuse orbital and can take in some of a neighbour's. Places are in Å from the defect's middle. They and the axes are in the Cartesian frame of the primitive cell below. A small v is a vacancy.", "notes": ["The a of Zn is rough here, as it leaves out the core's polarisation. VASP's term for that is 12% of it in r²SCAN and 20% of it in PBEsol."], "structure_in_HSE06": {"in_words": "One Zn lies on a 6-fold site of In, with 6 O at 2.04 to 2.29 Å.", "atoms_as_element_x_y_z_spin": ["Zn 0.00 0.00 0.00 0.09", "O -1.58 0.87 0.96 0.20", "O -0.04 -1.80 0.96 0.20", "O 0.03 1.80 -0.96 0.20", "O 1.58 -0.87 -0.96 0.20", "O 1.71 0.98 1.16 -0.01", "O -1.71 -0.98 -1.17 -0.01"]}, "spin_on_all_atoms_by_element": {"HSE06": {"Ga": 0.0, "In": -0.01, "O": 0.9, "Zn": 0.12}, "DD-PBE0": {"Ga": 0.0, "In": -0.01, "O": 0.9, "Zn": 0.12}, "r²SCAN": {"Ga": -0.01, "In": -0.01, "O": 0.85, "Zn": 0.17}, "PBEsol": {"Ga": 0.0, "In": -0.01, "O": 0.83, "Zn": 0.18}}, "isotopes": {"⁶⁷Zn": {"I": "5/2", "γ/2π_MHz/T": 2.669, "Q_barn": 0.122, "natural_abundance_percent": 4.1, "tests_on_radicals": {"with s-like spin": {"all_electron_a_in_HSE06_MHz": 577, "VASP's_error_percent": {"HSE06": -2, "r²SCAN": -1, "PBEsol": 0}}, "VASP's_error_in_b_in_HSE06_percent": 3}}, "¹⁷O": {"I": "5/2", "γ/2π_MHz/T": -5.774, "Q_barn": -0.0256, "natural_abundance_percent": 0.038, "tests_on_radicals": {"with s-like spin": {"all_electron_a_in_HSE06_MHz": -275, "VASP's_error_percent": {"HSE06": 3, "r²SCAN": 15, "PBEsol": 6}}, "with pure p spin": {"all_electron_a_in_HSE06_MHz": -58.8, "VASP's_error_percent": {"HSE06": 5, "r²SCAN": 69, "PBEsol": 19}}, "VASP's_error_in_b_in_HSE06_percent": 2}}, "¹¹⁵In": {"I": "9/2", "γ/2π_MHz/T": 9.386, "Q_barn": 0.77, "natural_abundance_percent": 95.71, "tests_on_radicals": {"with s-like spin": {"all_electron_a_in_HSE06_MHz": 3007, "VASP's_error_percent": {"HSE06": -3, "r²SCAN": 0, "PBEsol": 1}}, "with pure p spin": {"all_electron_a_in_HSE06_MHz": -489, "VASP's_error_percent": {"HSE06": -3, "r²SCAN": 2, "PBEsol": -2}}, "VASP's_error_in_b_in_HSE06_percent": 0}}, "⁶⁹Ga": {"I": "3/2", "γ/2π_MHz/T": 10.248, "Q_barn": 0.171, "natural_abundance_percent": 60.108, "tests_on_radicals": {"with s-like spin": {"all_electron_a_in_HSE06_MHz": 1783, "VASP's_error_percent": {"HSE06": -1, "r²SCAN": -3, "PBEsol": 0}}, "with pure p spin": {"all_electron_a_in_HSE06_MHz": -310, "VASP's_error_percent": {"HSE06": 22, "r²SCAN": 31, "PBEsol": 5}}, "VASP's_error_in_b_in_HSE06_percent": -2}}}, "about_the_shells": "No symmetry was imposed on the runs. The approximate point group has those of the crystal's operations that keep the nearby atoms within 0.07 Å (0.2 Å in a flexible network, if its bonds match), and the main spins and their couplings within 15%, in HSE06 or on a mesh if one was run. Spins and tensors are averaged over it, since the supercell and its k-point often have less symmetry than the defect. Where they split like nuclei by more than that, the group found is too low. A shell is the nuclei of one element that lie about as far from the defect's middle and whose principal values match within about 5% of the largest, by symmetry or by chance. Its values are their mean, and its place, neighbours and axis are those of one of them. Only the defect's own atoms, those with the most spin and the most strongly coupled are given, and none that lies nearly as close to the defect's image in the next cell. The values are for one frozen structure, whose spin can be gathered on fewer atoms than ESR finds. A real centre that hops or tunnels between like distortions shows their average, and one on another of the host's sites may differ.", "approximate_point_group": "C2h", "shells": [{"nucleus": "⁶⁷Zn", "count": 1, "role": "the defect's own", "place_Å": "0.00 0.00 0.00", "from_the_nearest_atom_with_the_most_spin_Å": 2.04, "neighbours": "6 O at 2.04 to 2.29 Å", "spin_on_each_atom": {"HSE06": 0.093, "DD-PBE0": 0.095, "r²SCAN": 0.096, "PBEsol": 0.094}, "spin_in_its_sphere_in_HSE06": {"s": -0.023, "p": -0.019, "d": 0.139}, "isotropic_a_MHz": {"HSE06": -98.8, "DD-PBE0": -99.1, "r²SCAN": -57.5, "PBEsol": -32.3}, "axial_b_MHz": {"HSE06": -15.1, "DD-PBE0": -15.3, "r²SCAN": -13.1, "PBEsol": -12.0}, "principal_values_in_HSE06_MHz": [-129, -83.9, -83.5], "axis_of_b_in_HSE06": "0.62 0.36 0.70", "quadrupole_coupling_eQVzz/h_MHz": {"HSE06": 7.36, "DD-PBE0": 7.46, "r²SCAN": 5.73, "PBEsol": 6.28}, "η_in_HSE06": 0.04}, {"nucleus": "¹⁷O", "count": 4, "role": "the one with the most spin in HSE06", "place_Å": "0.03 1.80 -0.96", "neighbours": "2 Zn at 2.00 to 2.04 Å and 2 In at 2.18 Å", "spin_on_each_atom": {"HSE06": 0.196, "DD-PBE0": 0.196, "r²SCAN": 0.152, "PBEsol": 0.134}, "spin_in_its_sphere_in_HSE06": {"s": 0.004, "p": 0.17}, "isotropic_a_MHz": {"HSE06": -23.7, "DD-PBE0": -23.5, "r²SCAN": -24.4, "PBEsol": -10.8}, "core's_part_of_a_in_HSE06_MHz": 27.7, "axial_b_MHz": {"HSE06": -31.8, "DD-PBE0": -31.9, "r²SCAN": -24.4, "PBEsol": -20.8}, "principal_values_in_HSE06_MHz": [-87.2, 8.25, 8.01], "axis_of_b_in_HSE06": "0.13 0.83 -0.54", "quadrupole_coupling_eQVzz/h_MHz": {"HSE06": -3.72, "DD-PBE0": -3.76, "r²SCAN": -2.66, "PBEsol": -2.22}, "η_in_HSE06": 0.1}, {"nucleus": "¹¹⁵In", "count": 2, "place_Å": "-1.63 2.82 0.00", "from_the_nearest_atom_with_the_most_spin_Å": 2.18, "neighbours": "6 O at 2.16 to 2.23 Å", "spin_on_each_atom": {"HSE06": -0.004, "DD-PBE0": -0.004, "r²SCAN": -0.003, "PBEsol": -0.002}, "spin_in_its_sphere_in_HSE06": {"s": -0.003, "p": -0.002, "d": -0.001}, "isotropic_a_MHz": {"HSE06": -65.0, "DD-PBE0": -64.1, "r²SCAN": -51.8, "PBEsol": -44.1}, "axial_b_MHz": {"HSE06": 0.72, "DD-PBE0": 0.69, "r²SCAN": 0.78, "PBEsol": 0.54}, "principal_values_in_HSE06_MHz": [-66.0, -65.4, -63.5], "axis_of_b_in_HSE06": "0.58 0.34 0.74", "quadrupole_coupling_eQVzz/h_MHz": {"HSE06": 187, "DD-PBE0": 187, "r²SCAN": 179, "PBEsol": 184}, "η_in_HSE06": 0.57}, {"nucleus": "¹¹⁵In", "count": 4, "place_Å": "-1.67 -2.83 -0.05", "from_the_nearest_atom_with_the_most_spin_Å": 2.18, "neighbours": "6 O at 2.16 to 2.23 Å", "spin_on_each_atom": {"HSE06": -0.001, "DD-PBE0": -0.001, "r²SCAN": -0.001, "PBEsol": -0.001}, "spin_in_its_sphere_in_HSE06": {"s": -0.002, "p": -0.001}, "isotropic_a_MHz": {"HSE06": -37.2, "DD-PBE0": -36.6, "r²SCAN": -27.6, "PBEsol": -21.0}, "axial_b_MHz": {"HSE06": -0.34, "DD-PBE0": -0.32, "r²SCAN": -0.43, "PBEsol": -0.25}, "principal_values_in_HSE06_MHz": [-37.9, -37.0, -36.7], "axis_of_b_in_HSE06": "0.70 0.31 0.64", "quadrupole_coupling_eQVzz/h_MHz": {"HSE06": 139, "DD-PBE0": 139, "r²SCAN": 132, "PBEsol": 134}, "η_in_HSE06": 0.49}, {"nucleus": "⁶⁷Zn", "count": 4, "place_Å": "-1.61 0.93 2.96", "from_the_nearest_atom_with_the_most_spin_Å": 2.0, "neighbours": "4 O at 1.97 to 2.00 Å", "spin_on_each_atom": {"HSE06": 0.006, "DD-PBE0": 0.006, "r²SCAN": 0.014, "PBEsol": 0.016}, "spin_in_its_sphere_in_HSE06": {"s": -0.002, "d": 0.009}, "isotropic_a_MHz": {"HSE06": -9.59, "DD-PBE0": -9.39, "r²SCAN": -10.2, "PBEsol": -6.8}, "axial_b_MHz": {"HSE06": 1.29, "DD-PBE0": 1.27, "r²SCAN": 2.12, "PBEsol": 2.18}, "principal_values_in_HSE06_MHz": [-11.3, -10.5, -7.02], "axis_of_b_in_HSE06": "0.19 -0.09 0.98", "quadrupole_coupling_eQVzz/h_MHz": {"HSE06": 5.03, "DD-PBE0": 5.02, "r²SCAN": 5.44, "PBEsol": 5.26}, "η_in_HSE06": 0.3}, {"nucleus": "¹⁷O", "count": 2, "place_Å": "1.71 0.98 1.16", "from_the_nearest_atom_with_the_most_spin_Å": 2.82, "neighbours": "1 Ga at 1.90 Å and 2 In at 2.16 Å", "spin_on_each_atom": {"HSE06": -0.005, "DD-PBE0": -0.005, "r²SCAN": -0.002, "PBEsol": -0.001}, "spin_in_its_sphere_in_HSE06": {"s": -0.001, "p": -0.003}, "isotropic_a_MHz": {"HSE06": 5.76, "DD-PBE0": 5.77, "r²SCAN": 4.03, "PBEsol": 2.57}, "core's_part_of_a_in_HSE06_MHz": -0.49, "axial_b_MHz": {"HSE06": 0.23, "DD-PBE0": 0.24, "r²SCAN": 0.17, "PBEsol": 0.06}, "principal_values_in_HSE06_MHz": [6.23, 5.55, 5.51], "axis_of_b_in_HSE06": "0.81 0.47 0.35", "quadrupole_coupling_eQVzz/h_MHz": {"HSE06": -2.42, "DD-PBE0": -2.4, "r²SCAN": -2.32, "PBEsol": -2.39}, "η_in_HSE06": 0.8}, {"nucleus": "¹⁷O", "count": 4, "place_Å": "-3.34 -0.04 3.23", "from_the_nearest_atom_with_the_most_spin_Å": 3.01, "neighbours": "2 Ga at 1.90 Å and 1 Zn at 2.00 Å", "spin_on_each_atom": {"HSE06": 0.012, "DD-PBE0": 0.012, "r²SCAN": 0.021, "PBEsol": 0.023}, "spin_in_its_sphere_in_HSE06": {"p": 0.012}, "isotropic_a_MHz": {"HSE06": -1.1, "DD-PBE0": -1.06, "r²SCAN": -2.68, "PBEsol": -1.19}, "core's_part_of_a_in_HSE06_MHz": 1.96, "axial_b_MHz": {"HSE06": -2.35, "DD-PBE0": -2.29, "r²SCAN": -3.62, "PBEsol": -3.79}, "principal_values_in_HSE06_MHz": [-5.81, 1.28, 1.22], "axis_of_b_in_HSE06": "-0.61 -0.35 0.71", "quadrupole_coupling_eQVzz/h_MHz": {"HSE06": 5.17, "DD-PBE0": 5.18, "r²SCAN": 4.99, "PBEsol": 4.89}, "η_in_HSE06": 0.38}, {"nucleus": "⁶⁹Ga", "count": 2, "place_Å": "3.32 1.92 -3.04", "from_the_nearest_atom_with_the_most_spin_Å": 3.89, "neighbours": "5 O at 1.87 to 2.17 Å", "spin_on_each_atom": {"HSE06": 0.0, "DD-PBE0": 0.0, "r²SCAN": -0.001, "PBEsol": 0.0}, "isotropic_a_MHz": {"HSE06": -4.55, "DD-PBE0": -4.47, "r²SCAN": -6.99, "PBEsol": -6.16}, "axial_b_MHz": {"HSE06": -0.11, "DD-PBE0": -0.11, "r²SCAN": -0.08, "PBEsol": -0.09}, "principal_values_in_HSE06_MHz": [-4.76, -4.54, -4.34], "quadrupole_coupling_eQVzz/h_MHz": {"HSE06": 8.37, "DD-PBE0": 8.38, "r²SCAN": 7.64, "PBEsol": 6.8}, "η_in_HSE06": 0.51}], "agreement_between_methods": {"about": "Each is against HSE06. The overlap is 1 − Σ|s − s′|/Σ(|s| + |s′|) over all atoms, and is 1 where their spins are the same. The counts and the mean are over the shells above that have a principal value of 5 MHz or more in HSE06, and the mean is of the changes' sizes, in the principal value whose axis lies nearest to that of HSE06's largest. DD-PBE0 has nearly HSE06's share of exact exchange in this host, so their agreement is little test.", "DD-PBE0": {"overlap_of_the_atoms'_spins": 0.99, "shells_with_the_same_sign_of_a": "7 of 7", "same_strongest_shell": true, "mean_change_in_the_largest_principal_value_percent": 1}, "r²SCAN": {"overlap_of_the_atoms'_spins": 0.82, "shells_with_the_same_sign_of_a": "7 of 7", "same_strongest_shell": true, "mean_change_in_the_largest_principal_value_percent": 31}, "PBEsol": {"overlap_of_the_atoms'_spins": 0.76, "shells_with_the_same_sign_of_a": "7 of 7", "same_strongest_shell": true, "mean_change_in_the_largest_principal_value_percent": 42}}, "host_crystal": {"space_group": "P2/m", "primitive_cell_Å": ["6.6346 0.0248 0.0275", "-1.6479 2.8543 0.0000", "1.6985 0.9806 8.6074"], "supercell_matrix": [[-2, -3, 1], [0, 3, -1], [-1, -3, -1]], "nearest_image_Å": 13.2}, "run_times": ["a rough start in PBEsol or PBEsol+U, an HSE06 relaxation, and the couplings in HSE06 and then in the three other methods, in VASP (168 atoms): 7,561 s on 32 vCPUs (AMD EPYC)."]}